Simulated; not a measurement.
{"series": "β-Hydride elimination from OiPr in MCl2(OiPr), in the gas", "what_changes": "the central atom, M", "about": "These values are gathered from the members' own records, and the series may have further members that aren't given here. A pair of members is compared in the methods that have both. The methods disagree on it if two put it in opposite orders, each by more than any stated margin, and it's otherwise too close to tell if one is within that margin. Signs are counted likewise. A percentage is null where the mean size is within the margin. Agreement between methods doesn't show that they're right.", "quantities": [{"quantity": "the reaction's enthalpy at 298 K, in kJ/mol", "methods_and_checks": ["Single points, in Gaussian bases, on PBE0-D3(BJ) structures, with shared vibrational and spin–orbit terms. CCSD(T) is in a triple-zeta basis, with MP2's correction to quadruple zeta. A member may never have been made. The check that follows covers only the members that are marked as within it. On 16 measured enthalpies of reductive elimination (of H2, CH4, SiH4 or a halogen, mostly from groups 13 and 14), ωB97M-V is off by a mean of 11 kJ/mol (3.7%), and passes the marks that were set beforehand."], "members": [{"member": "BCl2(OiPr)", "ωB97M-V": 188.7, "PBE0-D3(BJ)": 191.3, "r²SCAN-D4": 188.0, "ωB97M(2)": 188.6, "CCSD(T)": 189.4}, {"member": "AlCl2(OiPr)", "ωB97M-V": 175.8, "PBE0-D3(BJ)": 177.7, "r²SCAN-D4": 178.3, "ωB97M(2)": 175.2, "CCSD(T)": 180.9}, {"member": "GaCl2(OiPr)", "ωB97M-V": 88.3, "PBE0-D3(BJ)": 93.1, "r²SCAN-D4": 92.2, "ωB97M(2)": 95.8, "CCSD(T)": 99.1}], "agreement": {"margin": 4.0, "all methods": {"on_each_member's_sign": {"agree": 3, "disagree": 0}, "on_each_pair's_order": {"agree": 3, "disagree": 0}}, "PBE0-D3(BJ) against ωB97M-V": {"on_each_member's_sign": {"agree": 3, "disagree": 0}, "on_each_pair's_order": {"agree": 3, "disagree": 0}, "mean_difference": 3.1, "mean_absolute_difference_as_percent_of_the_mean_size": 2.1, "mean_absolute_difference_in_changes_between_members_as_percent_of_their_mean_size": 2.9}, "r²SCAN-D4 against ωB97M-V": {"on_each_member's_sign": {"agree": 3, "disagree": 0}, "on_each_pair's_order": {"agree": 3, "disagree": 0}, "mean_difference": 1.9, "mean_absolute_difference_as_percent_of_the_mean_size": 1.6, "mean_absolute_difference_in_changes_between_members_as_percent_of_their_mean_size": 4.6}, "ωB97M(2) against ωB97M-V": {"on_each_member's_sign": {"agree": 3, "disagree": 0}, "on_each_pair's_order": {"agree": 3, "disagree": 0}, "mean_difference": 2.27, "mean_absolute_difference_as_percent_of_the_mean_size": 1.8, "mean_absolute_difference_in_changes_between_members_as_percent_of_their_mean_size": 8.1}, "CCSD(T) against ωB97M-V": {"on_each_member's_sign": {"agree": 3, "disagree": 0}, "on_each_pair's_order": {"agree": 3, "disagree": 0}, "mean_difference": 5.53, "mean_absolute_difference_as_percent_of_the_mean_size": 3.7, "mean_absolute_difference_in_changes_between_members_as_percent_of_their_mean_size": 10.1}}}, {"quantity": "the saddle point's enthalpy over the separate reactants at 298 K, in kJ/mol", "methods_and_checks": ["Single points, in Gaussian bases, on PBE0-D3(BJ) structures, with shared vibrational and spin–orbit terms. CCSD(T) is in a triple-zeta basis, with MP2's correction to quadruple zeta. A member may never have been made. The check that follows covers only the members that are marked as within it. A check on 9 measured activation energies (of β-hydride elimination from alkyls of B, Al and Ga, and of the decay of SiH4, Si2H6 and GeH4) missed its marks, as only 5 gave a saddle in PBE0. With ωB97M-V added for such saddles, 9 of the same cases give one, and ωB97M-V is off by a mean of 10 kJ/mol (6.3%), and most on Si2H6, whose saddle lies under its products. Its changes between like molecules are 83% off, and too few are clear for a verdict."], "members": [{"member": "BCl2(OiPr)", "ωB97M-V": 204.9, "PBE0-D3(BJ)": 202.2, "r²SCAN-D4": 198.3, "ωB97M(2)": 211.2, "CCSD(T)": 216.6}, {"member": "AlCl2(OiPr)", "note": "In enthalpy the saddle lies below the separate products, so parting those takes more than this barrier.", "ωB97M-V": 117.5, "PBE0-D3(BJ)": 112.1, "r²SCAN-D4": 103.4, "ωB97M(2)": 121.8, "CCSD(T)": 127.5}, {"member": "GaCl2(OiPr)", "ωB97M-V": 115.7, "PBE0-D3(BJ)": 111.0, "r²SCAN-D4": 102.4, "ωB97M(2)": 120.7, "CCSD(T)": 122.0}], "agreement": {"margin": 4.0, "all methods": {"on_each_member's_sign": {"agree": 3, "disagree": 0}, "on_each_pair's_order": {"agree": 2, "disagree": 0, "too_close_to_tell": 1}}, "PBE0-D3(BJ) against ωB97M-V": {"on_each_member's_sign": {"agree": 3, "disagree": 0}, "on_each_pair's_order": {"agree": 2, "disagree": 0, "too_close_to_tell": 1}, "mean_difference": -4.27, "mean_absolute_difference_as_percent_of_the_mean_size": 2.9, "mean_absolute_difference_in_changes_between_members_as_percent_of_their_mean_size": 3.0}, "r²SCAN-D4 against ωB97M-V": {"on_each_member's_sign": {"agree": 3, "disagree": 0}, "on_each_pair's_order": {"agree": 2, "disagree": 0, "too_close_to_tell": 1}, "mean_difference": -11.3, "mean_absolute_difference_as_percent_of_the_mean_size": 7.8, "mean_absolute_difference_in_changes_between_members_as_percent_of_their_mean_size": 8.4}, "ωB97M(2) against ωB97M-V": {"on_each_member's_sign": {"agree": 3, "disagree": 0}, "on_each_pair's_order": {"agree": 2, "disagree": 0, "too_close_to_tell": 1}, "mean_difference": 5.2, "mean_absolute_difference_as_percent_of_the_mean_size": 3.6, "mean_absolute_difference_in_changes_between_members_as_percent_of_their_mean_size": 2.2}, "CCSD(T) against ωB97M-V": {"on_each_member's_sign": {"agree": 3, "disagree": 0}, "on_each_pair's_order": {"agree": 2, "disagree": 0, "too_close_to_tell": 1}, "mean_difference": 9.33, "mean_absolute_difference_as_percent_of_the_mean_size": 6.4, "mean_absolute_difference_in_changes_between_members_as_percent_of_their_mean_size": 6.1}}}]}